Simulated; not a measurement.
{"formula": "Y4Ni3MnO12", "space_group": "P-1", "property": "magnetic ground state among collinear orders", "method": {"name": "r²SCAN+U (U = 2.4 eV on Ni and 1.7 eV on Mn)", "program": "dft", "known_error": "On oxides and halides with a U in our tests, it told rightly whether a magnet has a net moment or is an antiferromagnet in 158 of 184, missed measured ordered moments by 0.3 μB on average, and gave an order to 10 of 11 that really have none. Its competing phases and elements may have used one too. Put on one zero, their energies agreed within 0.13 meV per atom in nine of ten, but about one magnetic run in fifty ended in another state."}, "notes": ["The moments are spins alone, and a site's is that within a sphere whose radius is about 0.4 of its atom's shortest bond.", "A label such as Ni1 counts that element's sites, in the structure's order.", "In our tests on oxides, the gap in r²SCAN with a U missed measured ones by 0.5 eV on average, and was about as often too wide as too narrow."], "caution": "Some of these results are doubtful; see the notes after them.", "structure": {"cell": {"a": 5.206, "b": 5.526, "c": 7.458, "alpha": 89.68, "beta": 89.76, "gamma": 89.92}, "sites": [["Y", "2i", 0.0171, 0.573, 0.2484], ["Y", "2i", 0.4797, 0.07, 0.247], ["Ni", "1a", 0, 0, 0], ["Ni", "1b", 0, 0, 0.5], ["Ni", "1e", 0.5, 0.5, 0], ["Mn", "1h", 0.5, 0.5, 0.5], ["O", "2i", 0.1041, 0.0322, 0.7577], ["O", "2i", 0.1857, 0.2929, 0.0534], ["O", "2i", 0.2019, 0.3126, 0.45], ["O", "2i", 0.2973, 0.8096, 0.0505], ["O", "2i", 0.3164, 0.7924, 0.4453], ["O", "2i", 0.3986, 0.5328, 0.7432]], "relaxed_in": "r²SCAN+U (U = 2.4 eV on Ni and 1.7 eV on Mn)", "starting_structure": "a guess, made by putting other elements into another crystal's structure, and relaxing or resizing it with learned potentials"}, "values": {"magnetic_order": "ferromagnetic", "kind_of_order_is_decided_in_this_method": true, "net_moment_μB_per_formula_unit": 7.0, "magnetisation_T": 0.38, "site_moments_μB": {"Ni1": 0.64, "Ni2": 1.6, "Ni3": 1.55, "Mn": 2.7}, "list_of_orders": [{"order": "parallel spins", "energy_meV_per_magnetic_atom": 0}, {"order": "spins opposed in none of the Ni1–Ni2 pairs at 3.73 Å, none of the Mn–Ni3 pairs at 3.73 Å, 1/4 of the Ni1–Ni3 pairs at 3.80 Å and half of the Ni1–Ni1 pairs at 5.21 Å", "energy_meV_per_magnetic_atom": 11.2}, {"order": "spins opposed in half of the Ni1–Ni2 pairs at 3.73 Å, half of the Mn–Ni3 pairs at 3.73 Å, none of the Ni1–Ni3 pairs at 3.80 Å and none of the Ni1–Ni1 pairs at 5.21 Å", "energy_meV_per_magnetic_atom": 12.4}, {"order": "Mn opposed to Ni (spins opposed in none of the Ni1–Ni2 pairs at 3.73 Å, all of the Mn–Ni3 pairs at 3.73 Å, none of the Ni1–Ni3 pairs at 3.80 Å and none of the Ni1–Ni1 pairs at 5.21 Å)", "energy_meV_per_magnetic_atom": 25}]}, "ground_state": {"method": "r²SCAN+U", "program": "dft", "energy_above_hull_meV_per_atom": 0}, "notes_on_the_results": {"notes": ["By their coarse meshes of k-points, the list's energies can be several meV off.", "The pairs that O bridges at over 140° are Mn–O–Ni at 3.73 Å (147°) and 3.80 Å (146 to 147°); and Ni–O–Ni at 3.73 Å (146°) and 3.80 Å (147°).", "This is the lowest state found from 43 collinear starts. The list's distances and energies, per Ni or Mn atom, are from rougher runs with fewer k-points, on the structure relaxed from parallel spins. With the two compared states relaxed and with the full k-points, the best other state of short period lies 11.2 meV per Ni or Mn atom higher. An order that turns over less often, as with two layers up and two down, lies closer to parallel spins, at +10.2 meV per Ni or Mn atom with the full k-points, but isn't counted as the best other state. The gap depends on the magnetic order: on the k-points of the final runs in r²SCAN+U, an order with opposed spins at +11.2 meV per Ni or Mn atom has a gap about 0.3 eV wider than the given order's. The list leaves out further states, from +22 up."]}}